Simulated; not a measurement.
{"formula": "Cu3NbSeS3", "space_group": "R3m", "property": "Seebeck coefficient against doping and temperature", "of": {"carriers": "electrons"}, "method": {"name": "Boltzmann equation at a constant relaxation time, on r²SCAN's bands with spin–orbit coupling", "program": "The DFT code and BoltzTraP2 26.3.1", "known_error": "In our only tests with gaps over 1 eV in r²SCAN, on three oxides and TiCoSb, whose gaps reach 2.2 eV, it fell short of all 14 measured coefficients, typically by a third."}, "notes": ["BoltzTraP2 interpolated the bands from 171 k-points that symmetry leaves distinct, and misses further points near the edges by about 1 meV.", "Each mass is that of one parabolic band with as many electrons and the same conductivity or Seebeck coefficient.", "The values without an axis are for grains of all orientations side by side.", "While one sign of carrier conducts, the coefficient depends on how the relaxation time changes with energy, and not on its length. The second set of values has scattering in proportion to the density of states, which in doped crystals missed measurements by more, nearly always falling short, and sometimes had the wrong sign.", "The highest power factor is sought among the dopings of 10¹⁷ to 10²¹ per cm³ that give the coefficient the carriers' own sign, and leave the Fermi level within 0.5 eV of the gap.", "Doping only moves the Fermi level in the static crystal's bands, which is crude at 10²¹ per cm³. Phonon drag and polarons are left out, and whether the crystal can be so doped or so heated isn't calculated.", "The remaining notes are on the crystal's structure and ground state.", "r²SCAN puts Cu's and Ag's filled d levels too high, so such a compound's gap is typically 0.6 to 1.1 eV too narrow, and can close."], "caution": "Some of these results are doubtful; see the notes after them.", "structure": {"cell": {"a": 7.885, "c": 9.412}, "sites": [["Cu", "9b", 0.1637, 0.8363, 0], ["Nb", "3a", 0, 0, 0.1705], ["Se", "3a", 0, 0, 0.4296], ["S", "9b", 0.1743, 0.8257, 0.7528]], "relaxed_in": "r²SCAN", "starting_structure": "a calculated one from the Open Quantum Materials Database"}, "values": {"net_doping_per_cm3": [1e+18, 1e+19, 1e+20, 1e+21], "seebeck_coefficient_microvolt_per_K": {"300 K": [-619, -421, -229, -78], "600 K": [-706, -507, -311, -128], "900 K": [-750, -552, -354, -162]}, "seebeck_coefficient_with_scattering_by_density_of_states_microvolt_per_K": {"300 K": [-569, -372, -183, -47], "600 K": [-655, -457, -261, -85], "900 K": [-700, -502, -305, -115]}, "seebeck_coefficient_by_axis_microvolt_per_K": {"a": {"300 K": [-619, -421, -229, -78], "600 K": [-705, -507, -310, -128], "900 K": [-749, -551, -353, -162]}, "c": {"300 K": [-619, -421, -229, -78], "600 K": [-706, -508, -311, -130], "900 K": [-751, -553, -355, -164]}}, "conductivity_over_relaxation_time_1e18_per_ohm_m_s": {"300 K": [0.023, 0.23, 2.2, 21], "600 K": [0.021, 0.21, 2.1, 19], "900 K": [0.018, 0.18, 1.7, 16]}, "conductivity_over_relaxation_time_by_axis_1e18_per_ohm_m_s": {"a": {"300 K": [0.022, 0.22, 2.1, 20], "600 K": [0.02, 0.2, 2.0, 18], "900 K": [0.017, 0.17, 1.7, 15]}, "c": {"300 K": [0.024, 0.24, 2.4, 22], "600 K": [0.023, 0.23, 2.2, 21], "900 K": [0.019, 0.19, 1.9, 17]}}, "undoped_seebeck_coefficient_microvolt_per_K": {"900 K": 86}, "undoped_seebeck_coefficient_with_scattering_by_density_of_states_microvolt_per_K": {"900 K": 216}, "undoped_seebeck_coefficient_by_axis_microvolt_per_K": {"a": {"900 K": 121}, "c": {"900 K": 19}}, "undoped_conductivity_over_relaxation_time_1e18_per_ohm_m_s": {"900 K": 0.00032}, "undoped_conductivity_over_relaxation_time_by_axis_1e18_per_ohm_m_s": {"a": {"900 K": 0.00031}, "c": {"900 K": 0.00033}}, "undoped_carriers_of_each_sign_per_cm3": {"900 K": 8300000000000000.0}, "fermi_level_above_the_conduction_band_bottom_eV": {"300 K": [-0.12, -0.06, 0.0, 0.13], "600 K": [-0.3, -0.18, -0.06, 0.1], "900 K": [-0.5, -0.33, -0.14, 0.06]}, "conductivity_mass_in_electron_masses": {"300 K": [1.2, 1.2, 1.3, 1.4], "600 K": [1.4, 1.4, 1.4, 1.5], "900 K": [1.6, 1.6, 1.6, 1.8]}, "seebeck_mass_in_electron_masses": {"300 K": [2.6, 2.6, 2.6, 2.7], "600 K": [2.6, 2.6, 2.6, 2.5], "900 K": [2.4, 2.4, 2.4, 2.3]}, "highest_power_factor_over_relaxation_time_1e10_W_per_m_K2_s": {"300 K": 14, "600 K": 33, "900 K": 42}, "doping_at_that_power_factor_per_cm3": {"300 K": 4e+20, "600 K": 7e+20, "900 K": 8e+20}, "seebeck_coefficient_at_that_power_factor_microvolt_per_K": {"300 K": -135, "600 K": -160, "900 K": -181}, "gap_of_these_bands_eV": 1.72}, "ground_state": {"method": "r²SCAN", "program": "dft", "energy_above_hull_meV_per_atom": 0, "magnetic_order": "none"}, "notes_on_the_results": {"notes": ["The bands have a gap of 1.72 eV, against a gap of 1.73 eV without spin–orbit coupling.", "Within 0.3 eV of their bottom, the conduction bands have minima at the zone-boundary point k = (0.5, 0, 0.5) (3 valleys). Here k is in the reciprocal axes of the conventional cell. Valleys with a barrier of under 15 meV between them count as one.", "The undoped values hang on the gap, and the coefficient above all on the assumption that electrons and holes have the same relaxation time. At 900 K they hold only for a perfect crystal, since a real one's defects can outnumber so few carriers. At 900 K the coefficient can be tens of μV/K off, since the sums count no state over 18 kT from the Fermi level. At 300 and 600 K the gap is too wide for the sums to give them."]}, "run_times": {"this_property": ["r²SCAN+SOC single point with band energies, 3 runs (8 atoms, 54 k-points): from 6 s (bands at 24 k-points) to 65 s (bands at 152 k-points) on 16 vCPUs, summing to 79 s.", "BoltzTraP2, band interpolation and Boltzmann transport (8 atoms, 20 bands, 171 irreducible k-points): 6 s on 4 vCPUs (AMD EPYC).", "BoltzTraP2, band interpolation and search for valleys (8 atoms, 20 bands, 171 irreducible k-points): 3 s on 4 vCPUs (AMD EPYC).", "Together these used 22 vCPU-minutes."]}}